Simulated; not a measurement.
{"formula": "SrLaPtAu", "space_group": "Amm2", "property": "Mössbauer parameters", "of": {"nucleus": "197Au"}, "method": {"name": "r²SCAN", "program": "dft", "known_error": "Those of linear gold(I) were 11 to 38% too small, and those of square-planar gold(III) up to 1.9 mm/s off, most of all where the measured one is near zero."}, "notes": ["Spin–orbit coupling is left out, which can move the gradients at and beside Pt and Au. In our tests it moved some heavy elements' by next to nothing, and Bi's in Bi₂Se₃ by over half.", "The line was fitted to shifts from −1.47 to +2.45 mm/s, so one outside that range may be further off."], "structure": {"cell": {"a": 4.504, "b": 4.108, "c": 11.68}, "sites": [["Sr", "2a", 0, 0, 0], ["La", "2b", 0.5, 0, 0.274], ["Pt", "2a", 0, 0, 0.7315], ["Au", "2b", 0.5, 0, 0.5614]], "relaxed_in": "r²SCAN", "starting_structure": "a calculated one from the Alexandria database"}, "values": {"sites": {"Au": {"isomer_shift_mm_per_s": null, "quadrupole_splitting_mm_per_s": 1.52, "Vzz_1e21_V_per_m2": 13.8, "asymmetry": 0.48, "Vzz_axis": "along b"}}}, "ground_state": {"method": "r²SCAN", "program": "dft", "energy_above_hull_meV_per_atom": 72, "magnetic_order": "none"}, "notes_on_the_results": {"notes": ["The parameters are for atoms at rest. Velocities are for the γ ray of 77.3 keV. The splitting has the sign of eQVzz, for the ground level's tabulated quadrupole moment Q of +547 mb (Stone, IAEA, INDC(NDS)-0833, 2021).", "At Au the isomer shift comes out as +7.23 mm/s.", "By Löwdin's projections in the DFT code, Au's d orbitals hold 9.65 electrons, and dxy + dx²−y² − (dxz + dyz)/2 − dz² is 0.00, with z along the axis of Vzz. These counts move charge from anions to cations, so they compare only between sites with like neighbours, and to about 0.03 electron. A positive imbalance makes Vzz more positive, but uneven p orbitals, which aren't counted, often outweigh it.", "The isomer shift is against a source in Pt, from the density at the nucleus by a straight line that is fitted to the measured shifts of 12 sites. It misses those by nearly a fifth of their range, so the shift isn't given as a value."]}, "run_times": {"this_property": ["r²SCAN single point with electric field gradients (4 atoms, 9,438 k-points): 1.9 min on 16 vCPUs (Intel Xeon).", "r²SCAN single point with electric field gradients on a coarser k-mesh as a check (4 atoms, 3,528 k-points): 92 s on 4 vCPUs (Intel Xeon).", "r²SCAN single point (4 atoms, 1,920 k-points): 75 s on 4 vCPUs (Intel Xeon).", "Together these used 42 vCPU-minutes."]}}